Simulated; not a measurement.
{"material": "P6₃/mcm Ti₅Si₃(0001) on P6₃/mmc AuSn(0001)", "family": "joints between two conductors", "design": {"substrate": "AuSn", "film": "Ti5Si3", "fit": 1}, "method": "One abrupt interface between two stoichiometric slabs in vacuum, at 0 K, with the film strained to the substrate. Indices are on the axes of each space group's standard setting. Each crystal was relaxed beforehand in r²SCAN+rVV10 in VASP. The learned potential PET-MAD ranked its faces and endings, and with D3 chose the arrangement, and but for magnetic metals and some other magnets set the film's thinning and inner displacements and each slab's far face, which DFT holds as they are. r²SCAN+rVV10 in our DFT code (PAW, 480 eV, dipole correction) relaxed up to 6 Å on each side of the interface, and the same atoms of each slab alone, for up to three pairs of endings. The values are those of the pair with the highest work of separation less the cost of its two cuts, which is the potential's less what the bare slabs gain in DFT.", "check_against_measurements": {"summary": "The works were compared with published values for 30 pairs. The 6 pairs of solid elements, whose values rest on estimated surface energies, were 0.27 J/m² off (root mean square), but the 24 of a metal on a carbide, nitride or boride, mostly measured as liquid drops and then raised by 28% (the median by which the solid metals' calculated surface energies exceed their liquids' measured surface tensions), were 1.3 J/m² too high on average, and their differences hardly beat predicting none (1.15 against 1.26 J/m²). The work functions of 41 faces, nearly all of elements, were 0.31 eV off, and 0.11 eV too low on average. Works between other compounds, and the distance, are unchecked. About a fifth of the library was added after this comparison: most of its magnets, ordered alloys and semimetals, every crystal of over 24 atoms, and those with Pr, Nd or a noble gas.", "properties": {"work of separation": {"bar": "missed, with an error in a change of 1.18 J/m², against a bar of 0.45 and 1.44 for predicting no change", "least_change_taken_as_resolved": "1.45 J/m²"}, "contact potential": {"bar": "missed, with an error in a change of 0.41 eV, against a bar of 0.30 and 0.82 for predicting no change", "least_change_taken_as_resolved": "0.45 eV"}}}, "warnings": ["Nothing tests how far the two crystals would react in time, or whether this interface could be grown. Other faces, endings or oxygen contents can give very different values."], "caution": "Some of these results are doubtful; see the notes after them.", "substrate": {"formula": "AuSn", "space_group": "P6_3/mmc", "lattice_lengths_A": [4.334, 4.334, 5.586], "face": "(0001)", "cells_in_the_ending": 1, "outer_planes_before_relaxing": "Au, Sn at 1.4 Å, Au at 2.8 Å", "on_the_relaxed_bare_face": "each element's outermost atom lies at a depth of 0.0 Å for Au and 0.4 Å for Sn", "bare_work_function_eV": 4.66}, "film": {"formula": "Ti5Si3", "space_group": "P6_3/mcm", "lattice_lengths_A": [7.44, 7.44, 5.104], "face": "(0001)", "cells_in_the_ending": 1, "outer_planes_before_relaxing": "Ti₂, Ti₃Si₃ at 1.3 Å, Ti₂ at 2.6 Å", "on_the_relaxed_bare_face": "each element's outermost atom lies at a depth of 0.0 Å for Ti and 1.1 Å for Si", "note": "The lattice lengths are the unstrained crystal's, and the bare levels the strained film's.", "bare_work_function_eV": 2.95}, "fit": "1 cell of Ti₅Si₃(0001) on 3 of AuSn(0001), with [11-20] along [1-100], in 48.8 Å² and 70 atoms; the film is strained by +0.9% and +0.9% in the plane and −0.2% along its normal", "values": {"work_of_separation_J_per_m2": 3.14, "shortest_distance_across_A": 2.44, "contact_potential_eV": -1.72}, "standard_errors": {}, "definitions": {"work_of_separation_J_per_m2": "The energy to part the interface into two relaxed slabs, with the film still strained.", "shortest_distance_across_A": "The shortest distance between an atom of the substrate and one of the film.", "contact_potential_eV": "The film's work function less the substrate's, on the bare faces that join."}, "search": ["the learned potential PET-MAD, with D3's dispersion, relaxed 96 placings of 6 pairs of endings, and has a work of separation of 3.40 J/m² for this one", "AuSn ends, before relaxing and in one cell of its face, in Au, Sn at 1.4 Å, Au at 2.8 Å", "Ti₅Si₃ ends, before relaxing and in one cell of its face, in Ti₂, Ti₃Si₃ at 1.3 Å, Ti₂ at 2.6 Å"], "other_endings": ["in the same DFT with Ti₅Si₃ ending in Ti, Ti₃Si₃ at 1.3 Å, Ti₂ at 2.6 Å (the cut goes through a plane of Ti₂, and leaves it partly filled, with Ti), which ranks 0.52 J/m² behind: contact potential −1.37 eV and work of separation 2.65 J/m², with a bare work function of 3.29 eV for Ti₅Si₃ and Si–Au nearest across (its joined cell's furthest atom, of Au, moved 0.74 Å; less sure, for a rearranged bare slab)", "in the same DFT with Ti₅Si₃ ending in Ti₃Si₃, Ti₂ at 1.3 Å, Ti₃Si₃ at 2.6 Å, which ranks 0.70 J/m² behind: contact potential −0.25 eV and work of separation 2.43 J/m², with a bare work function of 4.41 eV for Ti₅Si₃ and Ti–Au nearest across (its joined cell's furthest atom, of Au, moved 0.18 Å; less sure, for a rearranged bare slab)"], "bonding": "shortest distance across 2.44 Å (Si–Au, the film's atom first); contacts within 1.17 times their covalent radii and 0.7 Å of both atoms' shortest: Si–Au 6.1 per nm² at 2.44–2.45 Å, Ti–Au 24.6 per nm² at 2.85–2.96 Å, Ti–Sn 12.3 per nm² at 3.19–3.21 Å", "structure": {"cell_A": [[0.0, 7.507, 0.0], [-6.501, -3.754, 0.0], [0.0, 0.0, 38.4]], "symbols": "Sn Au Sn Au Sn Au Sn Au Sn Au Sn Au Sn Au Sn Au Sn Au Sn Au Sn Au Sn Au Sn Au Sn Au Sn Au Ti Ti Ti Si Si Si Ti Ti Ti Ti Ti Si Si Si Ti Ti Ti Ti Ti Si Si Si Ti Ti Ti Ti Ti Si Si Si Ti Ti Ti Ti Ti Si Si Si Ti Ti", "substrate_atoms": 30, "positions_from_the_learned_potential_A": [[-2.17, 1.25, 6.91], [-4.34, 0.0, 8.09], [-4.34, 2.5, 9.54], [-4.34, -0.0, 10.97], [-2.17, 1.25, 12.38], [-4.33, -0.0, 13.77], [-4.34, 2.5, 15.13], [-4.4, -0.03, 16.56], [-2.33, 1.16, 17.91], [-4.88, -0.31, 19.34], [-4.34, -2.5, 6.91], [-0.01, 0.0, 8.09], [-0.0, 2.5, 9.54], [-0.0, -0.0, 10.97], [-4.33, -2.5, 12.38], [0.0, 0.0, 13.77], [-6.5, -1.25, 15.17], [-0.0, 0.07, 16.57], [-4.17, 4.92, 17.91], [-6.5, -3.08, 19.34], [-0.01, 5.0, 6.91], [-2.17, 3.75, 8.09], [-2.17, -1.25, 9.54], [-2.17, 3.75, 10.97], [-6.5, 1.25, 12.38], [-2.17, 3.75, 13.77], [-2.17, 6.26, 15.13], [-2.1, 3.72, 16.56], [-6.5, 1.44, 17.92], [-1.63, 3.45, 19.33], [-4.92, -2.16, 31.39], [-0.0, 4.35, 31.39], [-1.59, 1.6, 31.39], [-2.53, 3.97, 31.49], [-0.0, 7.11, 31.49], [-3.98, 0.22, 31.49], [-4.34, 2.52, 30.44], [-2.17, -1.24, 30.44], [-1.62, 3.44, 28.98], [-0.0, 0.65, 28.98], [-4.89, -0.31, 28.98], [-3.94, 4.79, 29.02], [-0.0, 5.48, 29.02], [-2.57, 1.03, 29.02], [-2.17, -1.24, 27.76], [-4.34, 2.51, 27.76], [-4.88, -2.18, 26.48], [-6.5, 0.64, 26.48], [-1.63, 1.58, 26.48], [-2.55, 3.99, 26.48], [-0.0, 7.08, 26.48], [-3.95, 0.23, 26.48], [-4.33, 2.52, 25.22], [-2.17, -1.24, 25.22], [-1.62, 3.45, 23.94], [-6.5, -3.1, 23.94], [-4.88, -0.31, 23.94], [-3.94, 4.79, 23.95], [-6.5, 1.72, 23.95], [-2.56, 1.04, 23.95], [-2.17, -1.24, 22.64], [-4.33, 2.52, 22.64], [-4.86, -2.18, 21.48], [-6.5, 0.66, 21.46], [-1.63, 1.57, 21.48], [-2.61, 4.03, 21.51], [-0.0, 7.01, 21.51], [-3.88, 0.27, 21.51], [-4.34, 2.52, 20.04], [-2.16, -1.23, 20.04]], "relaxed_positions_A": [[-2.17, 1.25, 6.91], [-4.34, 0.0, 8.09], [-4.34, 2.5, 9.54], [-4.34, -0.0, 10.97], [-2.17, 1.25, 12.38], [-4.33, 0.0, 13.77], [-4.34, 2.51, 15.14], [-4.37, -0.02, 16.58], [-2.31, 1.17, 17.94], [-4.87, -0.31, 19.33], [-4.34, -2.5, 6.91], [-0.01, 0.0, 8.09], [-0.0, 2.5, 9.54], [-0.0, -0.0, 10.97], [-4.33, -2.5, 12.38], [0.0, 0.0, 13.77], [-6.5, -1.25, 15.23], [0.0, 0.04, 16.59], [-4.18, 4.92, 17.94], [-6.5, -3.09, 19.34], [-0.01, 5.0, 6.91], [-2.17, 3.75, 8.09], [-2.17, -1.25, 9.54], [-2.17, 3.75, 10.97], [-6.5, 1.25, 12.38], [-2.17, 3.75, 13.77], [-2.17, 6.26, 15.14], [-2.12, 3.73, 16.58], [-6.5, 1.42, 17.95], [-1.64, 3.45, 19.33], [-4.91, -2.16, 31.39], [0.0, 4.34, 31.39], [-1.59, 1.6, 31.39], [-2.52, 3.97, 31.49], [0.0, 7.11, 31.49], [-3.98, 0.22, 31.49], [-4.33, 2.52, 30.44], [-2.17, -1.24, 30.44], [-1.61, 3.44, 28.98], [0.0, 0.65, 28.98], [-4.89, -0.31, 28.98], [-3.93, 4.79, 29.02], [0.0, 5.48, 29.02], [-2.56, 1.03, 29.02], [-2.16, -1.24, 27.76], [-4.33, 2.51, 27.75], [-4.87, -2.18, 26.48], [-6.49, 0.64, 26.48], [-1.63, 1.58, 26.48], [-2.55, 3.98, 26.48], [0.0, 7.08, 26.48], [-3.95, 0.23, 26.48], [-4.33, 2.51, 25.2], [-2.16, -1.24, 25.2], [-1.61, 3.45, 23.93], [-6.5, -3.1, 23.93], [-4.88, -0.31, 23.93], [-3.93, 4.79, 23.94], [-6.5, 1.72, 23.94], [-2.56, 1.03, 23.94], [-2.16, -1.24, 22.63], [-4.33, 2.51, 22.63], [-4.86, -2.19, 21.49], [-6.5, 0.66, 21.48], [-1.64, 1.57, 21.49], [-2.61, 4.02, 21.49], [0.0, 7.01, 21.49], [-3.89, 0.27, 21.49], [-4.34, 2.51, 20.03], [-2.16, -1.24, 20.03]], "largest_force_eV_per_A": 0.014}, "notes_on_the_results": {"warnings": ["Alone, the slab of AuSn has rearranged, moving an atom of Au by 3.0 Å. Its bare levels are that slab's, and the work is measured against it."]}, "run_times": ["structure search with the learned potential PET-MAD and D3 (70 atoms): 288 s on 16 vCPUs (AMD EPYC).", "r²SCAN+rVV10 relaxation of a slab in our DFT code, 7 runs (30 to 70 atoms): 75 to 405 s each on 16 vCPUs (Intel Xeon).", "r²SCAN+rVV10 single point of a slab in our DFT code, 7 runs (30 to 70 atoms): 71 to 407 s each on 16 vCPUs (Intel Xeon)."]}